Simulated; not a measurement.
{"formula": "CsSnS3", "space_group": "P-1", "property": "spin–orbit splittings at the band edges", "method": {"name": "r²SCAN with spin–orbit coupling", "program": "dft", "known_error": "In our tests on 11 semiconductors with no atom heavier than tellurium, r²SCAN's split-off energies were typically 5% under the measured ones (in Carrier and Wei, arXiv:cond-mat/0403409), while its gaps are usually too narrow, and its spin splittings have had only one test against measurement (Sakano et al., arXiv:1205.3005)."}, "notes": ["The bands, and so the gap, were made self-consistent with spin–orbit coupling, with no atom moved.", "The crystal has an inversion, which with time reversal keeps every level twofold, so no band's spins are split.", "Coordinates of k are in the reciprocal axes of the conventional cell.", "The remaining notes are on the crystal's structure and ground state.", "The gap in r²SCAN+rVV10 is typically 20 to 30% too narrow, by our tests."], "structure": {"cell": {"a": 6.794, "b": 7.002, "c": 7.706, "alpha": 94.4, "beta": 115.46, "gamma": 109.41}, "sites": [["Cs", "2i", 0.2342, 0.1845, 0.3703], ["Sn", "2i", 0.2242, 0.5166, 0.9259], ["S", "2i", 0.1695, 0.6109, 0.6066], ["S", "2i", 0.2217, 0.6971, 0.2066], ["S", "2i", 0.3386, 0.2235, 0.9463]], "relaxed_in": "r²SCAN+rVV10", "starting_structure": "a calculated one from the Materials Project"}, "values": {"r²SCAN_gap_without_the_coupling_eV": 2.02, "r²SCAN_gap_with_the_coupling_eV": 2.03, "valence_top_at": "near k = (0.46, −0.5, 0.04)", "conduction_bottom_at": "zone-boundary point k = (0, 0.5, 0)", "valence_spin_splitting_meV": 0, "valence_spin_splitting_coefficient_α_eV_Å": 0, "conduction_spin_splitting_meV": 0, "conduction_spin_splitting_coefficient_α_eV_Å": 0}, "measured": ["Measured: band gap 2.44 eV (triclinic)."], "ground_state": {"method": "r²SCAN+rVV10", "program": "dft", "energy_above_hull_meV_per_atom": 0, "magnetic_order": "none"}, "notes_on_the_results": {"notes": ["Without the coupling, neither edge is a threefold level that lies clear of the other bands, so no split-off energy is given."]}, "run_times": {"this_property": ["r²SCAN single point (10 atoms, 36 k-points): 10 s on 4 vCPUs (AMD EPYC).", "r²SCAN single point (10 atoms, 150 k-points): 11 s on 16 vCPUs (AMD EPYC).", "r²SCAN single point with band energies (10 atoms, 36 k-points, bands at 125 k-points): 10 s on 16 vCPUs (AMD EPYC).", "r²SCAN single point with band energies, 2 runs (10 atoms, 36 k-points): 11 s (bands at 15 k-points) and 14 s (bands at 30 k-points) on 4 vCPUs (AMD EPYC).", "r²SCAN+SOC single point with band energies (10 atoms, 36 k-points, with a search for the band edges over many further k-points): 11 s on 16 vCPUs (AMD EPYC).", "Together these used 11 vCPU-minutes."]}}